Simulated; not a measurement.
{"formula": "CaMnSiO4(OH)", "space_group": "P2_12_12_1", "property": "refractive index and optical absorption", "method": {"name": "r²SCAN+U by independent particles, moved to HSE06's gap, without excitons, local fields, phonons or spin–orbit coupling", "program": "dft", "known_error": "We have no test on magnets, and in our tests on 54 other crystals with direct gaps over 1.2 eV, it missed the refractive index measured below the gap by 3% on average."}, "notes": ["In a magnet one shift for all transitions is crude, and those within an ion's own shell, which colour many such crystals, are missing.", "The onsets share the error of HSE06's gap. In our tests on 44 magnetic insulators of 3d metals, HSE06 missed the measured gap, mostly an edge of absorption, by 0.7 eV on average, and was usually too wide.", "Coordinates of k are in the reciprocal axes of the conventional cell.", "The remaining notes are on the crystal's structure and ground state.", "In our tests on oxides, the gap in r²SCAN with a U missed measured ones by 0.5 eV on average, and was about as often too wide as too narrow.", "r²SCAN+U can choose the wrong magnetic order, or give one to a crystal that really has none."], "structure": {"cell": {"a": 5.856, "b": 7.237, "c": 8.714}, "sites": [["Ca", "4a", 0.0203, 0.1224, 0.3222], ["Mn", "4a", 0.2468, 0.2567, 0.9966], ["H", "4a", 0.0259, 0.9277, 0.9757], ["Si", "4a", 0.0114, 0.6315, 0.8185], ["O", "4a", 0.0024, 0.1071, 0.0591], ["O", "4a", 0.0096, 0.9566, 0.5643], ["O", "4a", 0.0793, 0.7992, 0.9408], ["O", "4a", 0.2271, 0.1599, 0.7751], ["O", "4a", 0.2382, 0.6236, 0.7092]], "relaxed_in": "r²SCAN+U (U = 1.7 eV on Mn)", "starting_structure": "a measured one from the Crystallography Open Database"}, "values": {"refractive_index_at_long_wavelengths": 1.84, "electronic_permittivity": 3.37, "refractive_index_at_589_nm": 1.88, "refractive_index_at_589_nm_by_polarisation": {"along a": 1.93, "along b": 1.84, "along c": 1.86}, "birefringence_at_long_wavelengths": 0.071, "birefringence_at_589_nm": 0.086, "abbe_number": 25, "onset_of_direct_absorption_at_1_per_μm_eV": 3.32, "onset_above_band_gap_eV": 0.41, "onset_of_direct_absorption_at_10_per_μm_eV": 3.84, "direct_absorption_at_589_nm_per_μm": 0, "efficiency_of_an_ideal_solar_cell_0.5_μm_thick_by_direct_absorption_percent": 1.9}, "measured": ["Measured: refractive index 1.92 (mozartite, at 589 nm, greatest principal value).", "Measured: refractive index 1.855 (mozartite, at 589 nm, middle principal value).", "Measured: refractive index 1.84 (mozartite, at 589 nm, least principal value)."], "ground_state": {"method": "r²SCAN+U", "program": "dft", "energy_above_hull_meV_per_atom": 0, "magnetic_order": "ferromagnetic"}, "notes_on_the_results": {"notes": ["Every transition is moved up by 1.51 eV, which makes the least direct gap 3.14 eV, as in HSE06. The band gap in HSE06 is 2.91 eV, and without phonons nothing is absorbed between the two.", "The transition across r²SCAN+U's least direct gap, at the zone-boundary point k = (0.5, 0, 0.5), is forbidden or nearly so: its Kane energy 2|p|²/m is under 0.01 eV. The first transition at that point whose mean Kane energy is 1 eV or more lies 1.39 eV higher.", "Some polarisation reaches 1 per μm at 3.28 eV, and at 3.38 eV all of them do, a spread of 0.10 eV. By axis, it is first reached at 3.28 eV along a, 3.32 eV along b and 3.38 eV along c.", "Up to 10 eV, the mean ε₂, smoothed, has peaks of 0.87 at 3.9 eV, 1.9 at 4.9 eV and 2.3 at 8.3 eV.", "Sunlight (AM1.5G) offers 2.4 mA/cm² above the band gap of 2.91 eV, of which a film 500 nm thick on a mirror, with no reflection at its front, absorbs 0.8 by direct transitions. With only the radiative loss of a perfect absorber with that gap, a film's efficiency would be 1.9%.", "The remaining notes are on the crystal's structure and ground state.", "The gap depends on the magnetic order: on the k-points of the final runs in r²SCAN+U, an order with opposed spins at +1.3 meV per Mn has a gap about 0.3 eV wider than the given order's."]}, "run_times": {"this_property": ["HSE06 single point with band energies (36 atoms, 24 k-points, bands at 4 k-points, spin-polarised): 73 s on 16 vCPUs (AMD EPYC).", "r²SCAN+U single point with independent-particle optics, 2 runs (36 atoms, 128 k-points, spin-polarised): 2.3 min (1 k-point for the optics, 88 empty bands) and 24 min (129 empty bands) on 16 vCPUs (AMD EPYC).", "Together these used 7.2 vCPU-hours."]}}